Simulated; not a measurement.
{"series": "A free film of monoclinic (P2₁/c) ZrO2 with (100) faces, 6 layers of cations thick, at its crystal's own lattice, with n × (HF taken up) on each face of the cell", "what_changes": "the number n", "about": "These values are gathered from the members' own records, and the series may have further members that aren't given here. A pair of members is compared in the methods that have both. The methods disagree on it if two put it in opposite orders, each by more than any stated margin, and it's otherwise too close to tell if one is within that margin. Signs are counted likewise. A percentage is null where the mean size is within the margin. Agreement between methods doesn't show that they're right.", "quantities": [{"quantity": "the mean surface energy of its two faces, against free HF at 0 K, in J/m²", "methods_and_checks": ["Single points, in VASP unless another code is named, on r²SCAN+rVV10 structures that the learned potential PET-MAD searched, at 0 K with static nuclei. One-shot HSE06 is HSE06's energy and levels on r²SCAN+rVV10's orbitals, without self-consistency. It hasn't been checked against measurements. A search with twice the effort, from another seed, found a lower form, by over 0.02 J/m², in 3 of 34 films with an ending or moved ions that keep their phase. The largest gain was 0.09 J/m², or 8% of their mean surface energy. The records give the forms so found, but a film with no such start may have missed as much."], "members": [{"member": "n = 1", "r²SCAN+rVV10": 0.587, "r²SCAN": 0.427, "PBEsol": 0.39, "LDA": 0.418, "one-shot HSE06": 0.408, "HSE06": 0.404}, {"member": "n = 2", "note": "It lies on another cut of the crystal than the one that breaks the fewest bonds, on which it ended higher or left its phase. Like films may lie on either cut, and a difference between them can be mainly due to that. The bare film that its change counts from lies on another cut of the crystal, so that change includes rearranging the film from one cut to the other.", "r²SCAN+rVV10": -0.936, "r²SCAN": -1.031, "PBEsol": -0.875, "LDA": -1.079, "one-shot HSE06": -0.926, "HSE06": -0.931}], "agreement": {"margin": 0.02, "all methods": {"on_each_member's_sign": {"agree": 2, "disagree": 0}, "on_each_pair's_order": {"agree": 1, "disagree": 0}}, "r²SCAN against r²SCAN+rVV10": {"on_each_member's_sign": {"agree": 2, "disagree": 0}, "on_each_pair's_order": {"agree": 1, "disagree": 0}, "mean_difference": -0.127, "mean_absolute_difference_as_percent_of_the_mean_size": 16.7, "mean_absolute_difference_in_changes_between_members_as_percent_of_their_mean_size": 4.3}, "PBEsol against r²SCAN+rVV10": {"on_each_member's_sign": {"agree": 2, "disagree": 0}, "on_each_pair's_order": {"agree": 1, "disagree": 0}, "mean_difference": -0.068, "mean_absolute_difference_as_percent_of_the_mean_size": 16.9, "mean_absolute_difference_in_changes_between_members_as_percent_of_their_mean_size": 16.9}, "LDA against r²SCAN+rVV10": {"on_each_member's_sign": {"agree": 2, "disagree": 0}, "on_each_pair's_order": {"agree": 1, "disagree": 0}, "mean_difference": -0.156, "mean_absolute_difference_as_percent_of_the_mean_size": 20.5, "mean_absolute_difference_in_changes_between_members_as_percent_of_their_mean_size": 1.7}, "one-shot HSE06 against r²SCAN+rVV10": {"on_each_member's_sign": {"agree": 2, "disagree": 0}, "on_each_pair's_order": {"agree": 1, "disagree": 0}, "mean_difference": -0.0845, "mean_absolute_difference_as_percent_of_the_mean_size": 12.4, "mean_absolute_difference_in_changes_between_members_as_percent_of_their_mean_size": 12.4}, "HSE06 against r²SCAN+rVV10": {"on_each_member's_sign": {"agree": 2, "disagree": 0}, "on_each_pair's_order": {"agree": 1, "disagree": 0}, "mean_difference": -0.089, "mean_absolute_difference_as_percent_of_the_mean_size": 12.3, "mean_absolute_difference_in_changes_between_members_as_percent_of_their_mean_size": 12.3}}}, {"quantity": "the film's energy over the compound's usual crystal, against free HF at 0 K, in meV per cation", "methods_and_checks": ["Single points, in VASP unless another code is named, on r²SCAN+rVV10 structures that the learned potential PET-MAD searched, at 0 K with static nuclei. One-shot HSE06 is HSE06's energy and levels on r²SCAN+rVV10's orbitals, without self-consistency. It hasn't been checked against measurements. A search with twice the effort, from another seed, found a lower form, by over 0.02 J/m², in 3 of 34 films with an ending or moved ions that keep their phase. The largest gain was 0.09 J/m², or 8% of their mean surface energy. The records give the forms so found, but a film with no such start may have missed as much."], "members": [{"member": "n = 1", "r²SCAN+rVV10": 169.2, "r²SCAN": 123.0, "PBEsol": 112.4, "LDA": 120.4, "one-shot HSE06": 117.5, "HSE06": 116.2}, {"member": "n = 2", "note": "It lies on another cut of the crystal than the one that breaks the fewest bonds, on which it ended higher or left its phase. Like films may lie on either cut, and a difference between them can be mainly due to that. The bare film that its change counts from lies on another cut of the crystal, so that change includes rearranging the film from one cut to the other.", "r²SCAN+rVV10": -269.7, "r²SCAN": -297.1, "PBEsol": -252.1, "LDA": -310.8, "one-shot HSE06": -266.9, "HSE06": -268.1}], "agreement": {"margin": 3.0, "all methods": {"on_each_member's_sign": {"agree": 2, "disagree": 0}, "on_each_pair's_order": {"agree": 1, "disagree": 0}}, "r²SCAN against r²SCAN+rVV10": {"on_each_member's_sign": {"agree": 2, "disagree": 0}, "on_each_pair's_order": {"agree": 1, "disagree": 0}, "mean_difference": -36.8, "mean_absolute_difference_as_percent_of_the_mean_size": 16.8, "mean_absolute_difference_in_changes_between_members_as_percent_of_their_mean_size": 4.3}, "PBEsol against r²SCAN+rVV10": {"on_each_member's_sign": {"agree": 2, "disagree": 0}, "on_each_pair's_order": {"agree": 1, "disagree": 0}, "mean_difference": -19.6, "mean_absolute_difference_as_percent_of_the_mean_size": 17.0, "mean_absolute_difference_in_changes_between_members_as_percent_of_their_mean_size": 17.0}, "LDA against r²SCAN+rVV10": {"on_each_member's_sign": {"agree": 2, "disagree": 0}, "on_each_pair's_order": {"agree": 1, "disagree": 0}, "mean_difference": -45.0, "mean_absolute_difference_as_percent_of_the_mean_size": 20.5, "mean_absolute_difference_in_changes_between_members_as_percent_of_their_mean_size": 1.8}, "one-shot HSE06 against r²SCAN+rVV10": {"on_each_member's_sign": {"agree": 2, "disagree": 0}, "on_each_pair's_order": {"agree": 1, "disagree": 0}, "mean_difference": -24.4, "mean_absolute_difference_as_percent_of_the_mean_size": 12.4, "mean_absolute_difference_in_changes_between_members_as_percent_of_their_mean_size": 12.4}, "HSE06 against r²SCAN+rVV10": {"on_each_member's_sign": {"agree": 2, "disagree": 0}, "on_each_pair's_order": {"agree": 1, "disagree": 0}, "mean_difference": -25.7, "mean_absolute_difference_as_percent_of_the_mean_size": 12.4, "mean_absolute_difference_in_changes_between_members_as_percent_of_their_mean_size": 12.4}}}, {"quantity": "the film's gap, in eV", "methods_and_checks": ["Single points, in VASP unless another code is named, on r²SCAN+rVV10 structures that the learned potential PET-MAD searched, at 0 K with static nuclei. One-shot HSE06 is HSE06's energy and levels on r²SCAN+rVV10's orbitals, without self-consistency. The crystals' ionisation energies in HSE06, one-shot or self-consistent, against 9 from photoemission on oxides and GaN: 7% off on average (our mark is 10%), and 3 are too large in size; the changes between them are 71% off (mark 50%), and 24 of 27 go the right way. This missed our marks. A search with twice the effort, from another seed, found a lower form, by over 0.02 J/m², in 3 of 34 films with an ending or moved ions that keep their phase. The largest gain was 0.09 J/m², or 8% of their mean surface energy. The records give the forms so found, but a film with no such start may have missed as much. With hydrogen on the faces, the levels depend on which of several nearly tied arrangements is lowest. In 33 of our first 94 watered films with several forms, those within 0.1 eV of each other differed by over 0.5 eV in the vacuum's step, and by up to 1.9 eV, or 30% of an ionisation energy. One-shot gaps are wider than self-consistent ones by 10% in TiO2, 32% in CeO2, and within 5% of them in our other compounds that had both."], "members": [{"member": "n = 1", "r²SCAN+rVV10": 4.29, "one-shot HSE06": 5.47, "HSE06": 5.37}, {"member": "n = 2", "note": "It lies on another cut of the crystal than the one that breaks the fewest bonds, on which it ended higher or left its phase. Like films may lie on either cut, and a difference between them can be mainly due to that. The bare film that its change counts from lies on another cut of the crystal, so that change includes rearranging the film from one cut to the other.", "r²SCAN+rVV10": 4.2, "one-shot HSE06": 5.39, "HSE06": 5.3}], "agreement": {"margin": 0.05, "all methods": {"on_each_member's_sign": {"agree": 2, "disagree": 0}, "on_each_pair's_order": {"agree": 1, "disagree": 0}}, "one-shot HSE06 against r²SCAN+rVV10": {"on_each_member's_sign": {"agree": 2, "disagree": 0}, "on_each_pair's_order": {"agree": 1, "disagree": 0}, "mean_difference": 1.18, "mean_absolute_difference_as_percent_of_the_mean_size": 27.9, "mean_absolute_difference_in_changes_between_members_as_percent_of_their_mean_size": 11.1}, "HSE06 against r²SCAN+rVV10": {"on_each_member's_sign": {"agree": 2, "disagree": 0}, "on_each_pair's_order": {"agree": 1, "disagree": 0}, "mean_difference": 1.09, "mean_absolute_difference_as_percent_of_the_mean_size": 25.7, "mean_absolute_difference_in_changes_between_members_as_percent_of_their_mean_size": 22.2}}}, {"quantity": "the crystal's ionisation energy through the film's faces, as their mean, in eV", "methods_and_checks": ["Single points, in VASP unless another code is named, on r²SCAN+rVV10 structures that the learned potential PET-MAD searched, at 0 K with static nuclei. One-shot HSE06 is HSE06's energy and levels on r²SCAN+rVV10's orbitals, without self-consistency. The crystals' ionisation energies in HSE06, one-shot or self-consistent, against 9 from photoemission on oxides and GaN: 7% off on average (our mark is 10%), and 3 are too large in size; the changes between them are 71% off (mark 50%), and 24 of 27 go the right way. This missed our marks. A search with twice the effort, from another seed, found a lower form, by over 0.02 J/m², in 3 of 34 films with an ending or moved ions that keep their phase. The largest gain was 0.09 J/m², or 8% of their mean surface energy. The records give the forms so found, but a film with no such start may have missed as much. With hydrogen on the faces, the levels depend on which of several nearly tied arrangements is lowest. In 33 of our first 94 watered films with several forms, those within 0.1 eV of each other differed by over 0.5 eV in the vacuum's step, and by up to 1.9 eV, or 30% of an ionisation energy. One-shot gaps are wider than self-consistent ones by 10% in TiO2, 32% in CeO2, and within 5% of them in our other compounds that had both."], "members": [{"member": "n = 1", "r²SCAN+rVV10": 8.23, "one-shot HSE06": 8.96, "HSE06": 9.02}, {"member": "n = 2", "note": "It lies on another cut of the crystal than the one that breaks the fewest bonds, on which it ended higher or left its phase. Like films may lie on either cut, and a difference between them can be mainly due to that. The bare film that its change counts from lies on another cut of the crystal, so that change includes rearranging the film from one cut to the other.", "r²SCAN+rVV10": 6.63, "one-shot HSE06": 7.36, "HSE06": 7.34}], "agreement": {"margin": 0.05, "all methods": {"on_each_member's_sign": {"agree": 2, "disagree": 0}, "on_each_pair's_order": {"agree": 1, "disagree": 0}}, "one-shot HSE06 against r²SCAN+rVV10": {"on_each_member's_sign": {"agree": 2, "disagree": 0}, "on_each_pair's_order": {"agree": 1, "disagree": 0}, "mean_difference": 0.73, "mean_absolute_difference_as_percent_of_the_mean_size": 9.8, "mean_absolute_difference_in_changes_between_members_as_percent_of_their_mean_size": 0.0}, "HSE06 against r²SCAN+rVV10": {"on_each_member's_sign": {"agree": 2, "disagree": 0}, "on_each_pair's_order": {"agree": 1, "disagree": 0}, "mean_difference": 0.75, "mean_absolute_difference_as_percent_of_the_mean_size": 10.1, "mean_absolute_difference_in_changes_between_members_as_percent_of_their_mean_size": 5.0}}}, {"quantity": "the energy of the change from the bare film, against free HF at 0 K, in eV for each (HF taken up)", "methods_and_checks": ["Single points, in VASP unless another code is named, on r²SCAN+rVV10 structures that the learned potential PET-MAD searched, at 0 K with static nuclei. One-shot HSE06 is HSE06's energy and levels on r²SCAN+rVV10's orbitals, without self-consistency. It hasn't been checked against measurements. A search with twice the effort, from another seed, found a lower form, by over 0.02 J/m², in 3 of 34 films with an ending or moved ions that keep their phase. The largest gain was 0.09 J/m², or 8% of their mean surface energy. The records give the forms so found, but a film with no such start may have missed as much."], "members": [{"member": "n = 1", "r²SCAN+rVV10": -2.357, "r²SCAN": -2.254, "PBEsol": -2.086, "LDA": -2.42, "one-shot HSE06": -2.106, "HSE06": -2.11}, {"member": "n = 2", "note": "It lies on another cut of the crystal than the one that breaks the fewest bonds, on which it ended higher or left its phase. Like films may lie on either cut, and a difference between them can be mainly due to that. The bare film that its change counts from lies on another cut of the crystal, so that change includes rearranging the film from one cut to the other.", "r²SCAN+rVV10": -2.495, "r²SCAN": -2.387, "PBEsol": -2.136, "LDA": -2.504, "one-shot HSE06": -2.206, "HSE06": -2.208}], "agreement": {"margin": 0.03, "all methods": {"on_each_member's_sign": {"agree": 2, "disagree": 0}, "on_each_pair's_order": {"agree": 1, "disagree": 0}}, "r²SCAN against r²SCAN+rVV10": {"on_each_member's_sign": {"agree": 2, "disagree": 0}, "on_each_pair's_order": {"agree": 1, "disagree": 0}, "mean_difference": 0.106, "mean_absolute_difference_as_percent_of_the_mean_size": 4.3, "mean_absolute_difference_in_changes_between_members_as_percent_of_their_mean_size": 3.6}, "PBEsol against r²SCAN+rVV10": {"on_each_member's_sign": {"agree": 2, "disagree": 0}, "on_each_pair's_order": {"agree": 1, "disagree": 0}, "mean_difference": 0.315, "mean_absolute_difference_as_percent_of_the_mean_size": 13.0, "mean_absolute_difference_in_changes_between_members_as_percent_of_their_mean_size": 63.8}, "LDA against r²SCAN+rVV10": {"on_each_member's_sign": {"agree": 2, "disagree": 0}, "on_each_pair's_order": {"agree": 1, "disagree": 0}, "mean_difference": -0.036, "mean_absolute_difference_as_percent_of_the_mean_size": 1.5, "mean_absolute_difference_in_changes_between_members_as_percent_of_their_mean_size": 39.1}, "one-shot HSE06 against r²SCAN+rVV10": {"on_each_member's_sign": {"agree": 2, "disagree": 0}, "on_each_pair's_order": {"agree": 1, "disagree": 0}, "mean_difference": 0.27, "mean_absolute_difference_as_percent_of_the_mean_size": 11.1, "mean_absolute_difference_in_changes_between_members_as_percent_of_their_mean_size": 27.5}, "HSE06 against r²SCAN+rVV10": {"on_each_member's_sign": {"agree": 2, "disagree": 0}, "on_each_pair's_order": {"agree": 1, "disagree": 0}, "mean_difference": 0.267, "mean_absolute_difference_as_percent_of_the_mean_size": 11.0, "mean_absolute_difference_in_changes_between_members_as_percent_of_their_mean_size": 29.0}}}, {"quantity": "the mean surface stress, in N/m", "methods_and_checks": ["Single points, in VASP unless another code is named, on r²SCAN+rVV10 structures that the learned potential PET-MAD searched, at 0 K with static nuclei. One-shot HSE06 is HSE06's energy and levels on r²SCAN+rVV10's orbitals, without self-consistency. It hasn't been checked against measurements. A search with twice the effort, from another seed, found a lower form, by over 0.02 J/m², in 3 of 34 films with an ending or moved ions that keep their phase. The largest gain was 0.09 J/m², or 8% of their mean surface energy. The records give the forms so found, but a film with no such start may have missed as much."], "members": [{"member": "n = 1", "r²SCAN+rVV10": 0.18}, {"member": "n = 2", "note": "It lies on another cut of the crystal than the one that breaks the fewest bonds, on which it ended higher or left its phase. Like films may lie on either cut, and a difference between them can be mainly due to that. The bare film that its change counts from lies on another cut of the crystal, so that change includes rearranging the film from one cut to the other.", "r²SCAN+rVV10": 0.0}]}]}